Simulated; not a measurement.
{"formula": "MnGeO3", "space_group": "C2/c", "property": "magnetic ground state among collinear orders", "method": {"name": "r²SCAN+U (U = 1.7 eV on Mn)", "program": "dft", "known_error": "On oxides and halides with a U in our tests, it told rightly whether a magnet has a net moment or is an antiferromagnet in 158 of 184, missed measured ordered moments by 0.3 μB on average, and gave an order to 10 of 11 that really have none."}, "notes": ["The moments are spins alone, and a site's is that within a sphere whose radius is about 0.4 of its atom's shortest bond.", "A label such as Mn1 counts that element's sites, in the structure's order.", "In our tests on oxides of divalent Mn or Ni, the gap in r²SCAN with a U was mostly too narrow, by up to 1.8 eV."], "caution": "Some of these results are doubtful; see the notes after them.", "structure": {"cell": {"a": 9.943, "b": 9.283, "c": 5.272, "beta": 101.59}, "sites": [["Mn", "4e", 0, 0.0954, 0.25], ["Mn", "4e", 0, 0.7238, 0.25], ["Ge", "8f", 0.2018, 0.4082, 0.2823], ["O", "8f", 0.1194, 0.0918, 0.6421], ["O", "8f", 0.1198, 0.2617, 0.1233], ["O", "8f", 0.1434, 0.4376, 0.5807]], "relaxed_in": "r²SCAN+U (U = 1.7 eV on Mn)", "starting_structure": "a calculated one from the Materials Project"}, "values": {"magnetic_order": "antiferromagnetic", "kind_of_order_is_decided_in_this_method": true, "net_moment_μB_per_formula_unit": 0.0, "site_moments_μB": {"Mn1": [4.22, -4.22], "Mn2": [4.18, -4.18]}, "list_of_orders": [{"order": "the ground state's order (spins opposed in all of the Mn1–Mn2 pairs at 3.14 Å, all of the Mn1–Mn1 pairs at 3.18 Å, all of the Mn2–Mn2 pairs at 4.90 Å and none of the Mn1–Mn2 pairs at 5.11 Å)", "energy_meV_per_magnetic_atom": -14.1}, {"order": "spins opposed in all of the Mn1–Mn2 pairs at 3.14 Å, all of the Mn1–Mn1 pairs at 3.18 Å, none of the Mn2–Mn2 pairs at 4.90 Å and half of the Mn1–Mn2 pairs at 5.11 Å", "energy_meV_per_magnetic_atom": -13.4}, {"order": "spins opposed in all of the Mn1–Mn2 pairs at 3.14 Å, all of the Mn1–Mn1 pairs at 3.18 Å, all of the Mn2–Mn2 pairs at 4.90 Å and all of the Mn1–Mn2 pairs at 5.11 Å", "energy_meV_per_magnetic_atom": -11.5}, {"order": "parallel spins", "energy_meV_per_magnetic_atom": 0}]}, "ground_state": {"method": "r²SCAN+U", "program": "dft", "energy_above_hull_meV_per_atom": 0}, "notes_on_the_results": {"notes": ["By their coarse meshes of k-points, the list's energies can be several meV off.", "Spins are opposed in all of the Mn1–Mn2 pairs at 3.12 Å and in all of the Mn1–Mn1 pairs at 3.18 Å. The spins form alternating (001) layers, 2.6 Å apart.", "This is the lowest state found from 22 collinear starts. The list's distances and energies, per Mn, are from rougher runs with fewer k-points, on the structure relaxed from parallel spins. With the two compared states relaxed and with the full k-points, this state lies 15.0 meV per Mn below parallel spins. The list leaves out further states, from −10.8 up."]}}